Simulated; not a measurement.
{"fragment": "Al(N(CH3)2)2F", "formula": "AlC4H12N2F", "face": "RuAl(110)", "about": "Part of a network of reactions for the thermal atomic layer deposition of RuAl on itself. The slab was cut from the crystal at rev-vdW-DF2's lattice (a = 2.993 Å), and is 6.3 Å thick, with its lowest 50% of atoms held and Al and Ru outermost. In rev-vdW-DF2 its surface energy is 42% above that of the lowest face that was tried, (100), at chemical potentials midway between those of the film's equilibria with its two neighbouring solids. In rev-vdW-DF2's tests of this slab with Cl, CO and an adatom, a finer k-mesh than the energies' moved an energy of adsorption by up to 0.007 eV (0.4%), a wider cell (where the site was the same) by 0.01 eV (0.6%), and more held layers by 0.05 eV (2.7%), where the percentages are of those energies' mean size. The clean slab has no moment in rev-vdW-DF2, but r²SCAN+rVV10 has a magnetic state that is 1 meV an atom lower, which isn't used.", "method": "Plane-wave PAW DFT. rev-vdW-DF2 made the structures and vibrations, from starts that learned potentials proposed, and r²SCAN+rVV10, optB88-vdW and RPBE are single points on those structures. optB88-vdW is close kin to rev-vdW-DF2, so their agreement shows little, and RPBE has no dispersion, so it binds large fragments too weakly. A star marks what is adsorbed. Each fragment is alone in its cell on a clean face, where a film that grows is crowded and rough. Energies are electronic, with no zero-point energy unless they say so. The slab is Al32Ru32, with its lowest 32 atoms held, in a cell of 1.01 nm² by 22.5 Å, with a dipole correction. Its k-mesh is 2×2 shifted for structures and 3×3 for energies, which are extrapolated from a Gaussian smearing of 0.2 eV. Each energy had a search for lower electronic states. rev-vdW-DF2's also tested for a magnet, and the other methods have spin only where it found one. Free molecules and solids were relaxed in rev-vdW-DF2 too, in cells and meshes of their own, and each method has one cutoff for them and the slab. Atoms count as bonded within 1.22 times the sum of their covalent radii plus 0.1 Å, and hollows of different stacking aren't told apart. Wavenumbers are with the slab held still, so by the reduced mass the stretch of a bond to one of its atoms is too low, by up to about half where that atom is much the lighter.", "search": "The learned potential PET-MAD relaxed 112 starts, which were made by docking it at random sites. It then tried 96 changes to the lowest. Another learned potential relaxed 144 more starts. DFT relaxed 4 of the proposed structures.", "known_errors": ["Against 9 binding energies of H, O and small molecules on Ru, Rh and Ir, derived from measurements, the mean absolute error was 0.33 eV (29% of the mean size) in rev-vdW-DF2, 0.49 (43%) in r²SCAN+rVV10, 0.33 (29%) in optB88-vdW and 0.29 (25%) in RPBE. In rev-vdW-DF2, all of them were too strong. RPBE's error is mostly that of NH₃ and two alkanes, which it binds too weakly or not at all. In rev-vdW-DF2, 7 differences between them of over 0.2 eV (0.61 on average) were 25% off, and 100% had the right sign. So rev-vdW-DF2 missed our pass mark (0.2 eV and 25%, with differences under 50% off and 85% right in sign). Trends between faces are barely tested. No measured case had a halogen, a precursor or a large ligand, or was on Mo or a compound.", "In all 26 whole reactions that were checked against tabulated enthalpies (of metal halides, carbonyls and RuO₄), all four methods put the way from the gaseous precursor to the film too far uphill, by a mean 1.6 to 1.9 eV a molecule (47% to 57% of the mean size). Their spread doesn't show this error, and how it's shared among the steps is unknown.", "A random 75 early fragments were searched again, about three times as hard and from another seed. In rev-vdW-DF2 that found a state over 0.1 eV lower (3% of a mean formation energy) in 6 of them, by at most 0.8 eV. The larger ones among them had had about 50 to 65 starts on PET-MAD, where later ones have 112."], "first_starts_that_became_something_else_on_PET-MAD": {"Al(CH3NCH2)(N(CH3)2)F* + H*": 1, "Al(N(CH3)2)F* + N(CH3)2*": 1}, "adsorption_energy_eV": {"reaction": "Al(N(CH3)2)2F(g) → Al(N(CH3)2)2F*", "rev-vdW-DF2": -2.89, "r²SCAN+rVV10": -3.26, "optB88-vdW": -2.9, "RPBE": -1.18, "range": "2.08 eV, 81% of their mean size (0.37 eV without RPBE)", "signs": "agree"}, "formation_energy_eV": {"reaction": "Al(solid) + 4 CH4(g) + 2 NH3(g) + HF(g) → Al(N(CH3)2)2F* + 5.5 H2(g)", "rev-vdW-DF2": -0.91, "r²SCAN+rVV10": -0.81, "optB88-vdW": -1.27, "RPBE": 1.8, "range": "3.07 eV, 256% of their mean size (0.46 eV without RPBE)", "signs": "differ, but only by RPBE's"}, "desorption": {"about": "Whole, by detailed balance with an ideal gas, assuming that every collision sticks with no barrier, on 15 sites a nm². It may react sooner. The adsorbate's atoms vibrate harmonically on a rigid slab, with imaginary modes and those under 50 cm⁻¹ raised to that, which understates the entropy of what is loosely bound.", "°C": [200, 300, 400], "rev-vdW-DF2_zero_point_change_on_adsorbing_eV": 0.04, "free_energy_of_adsorption_at_10_Pa_eV": {"rev-vdW-DF2": [-1.33, -1.02, -0.71], "r²SCAN+rVV10": [-1.71, -1.39, -1.08], "optB88-vdW": [-1.35, -1.03, -0.72], "RPBE": [0.37, 0.68, 1.0]}, "log10_rate_constant_per_s": {"rev-vdW-DF2": [-10.4, -5.2, -1.5], "r²SCAN+rVV10": [-14.3, -8.4, -4.3], "optB88-vdW": [-10.5, -5.3, -1.6], "RPBE": [7.8, 9.8, 11.2], "range": [22.1, 18.2, 15.5], "range_without_RPBE": [3.9, 3.2, 2.8]}}, "in_rev-vdW-DF2": {"bonded": "Al to 1 Al and 2 Ru; N to 1 Ru (×2)", "bonds_to_the_slab_Å": {"Al1–Ru(s)": [2.63, 2.63], "Al1–Al(s)": [2.76], "N6–Ru(s)": [2.28], "N15–Ru(s)": [2.28]}, "own_bonds_Å": {"Al1–N6": 1.89, "C2–N6": 1.47, "N6–C7": 1.48, "Al1–N15": 1.89, "C11–N15": 1.48, "N15–C16": 1.47, "Al1–F20": 1.69}, "bader_charge_e": 0.05, "bader_charges_e": {"Al1": 2.25, "C2": 0.31, "N6": -1.28, "C7": 0.31, "C11": 0.31, "N15": -1.28, "C16": 0.31, "F20": -0.89}, "work_function_eV": {"clean": 4.91, "with_it": 4.26}, "d_band_centre_of_the_bonded_atoms_when_clean_eV": -0.83, "largest_move_of_a_slab_atom_Å": 0.23, "wavenumbers_cm-1": "55 67 77 98 134 155 159 176 184 200 218 244 277 282 300 302 328 353 362 440 447 522 604 739 918 920 1015 1017 1069 1071 1106 1110 1120 1121 1206 1207 1381 1384 1401 1405 1407 1416 1418 1427 1429 1434 1442 1449 2839 2840 2864 2869 2908 2910 2912 2913 2983 2995 3015 3017", "poses_and_their_eV_above_it_on_the_structures_mesh": [["Al to 1 Al and 2 Ru; N to 1 Ru (×2)", 0.0], ["Al to 1 Al and 2 Ru; N to 1 Ru; H to 1 Ru", 0.24], ["Al to 1 Al and 2 Ru; N to 1 Ru; N to 1 Al", 0.4], ["Al to 1 Al and 2 Ru; N to 1 Al; N to 1 Ru", 0.41]], "structure_Å": "Al1 0.00 0.00 2.21; C2 0.75 -2.74 2.99; H3 0.82 -2.62 4.09; H4 1.73 -2.54 2.55; H5 0.51 -3.80 2.79; N6 -0.28 -1.85 2.45; C7 -1.57 -2.22 3.07; H8 -1.46 -2.25 4.17; H9 -2.35 -1.49 2.82; H10 -1.89 -3.22 2.72; C11 1.57 2.22 3.07; H12 1.64 2.13 4.17; H13 0.63 2.71 2.82; H14 2.41 2.86 2.72; N15 1.65 0.88 2.45; C16 2.84 0.20 2.99; H17 2.98 -0.79 2.55; H18 3.76 0.79 2.79; H19 2.74 0.09 4.09; F20 -1.18 0.83 3.10; Al(s) -1.25 0.88 -0.08; Ru(s) 1.38 0.95 0.19; Ru(s) -0.43 -1.62 0.19"}, "run_times": ["a search for a fragment's poses with the learned potential PET-MAD (84 atoms): 602 s on 16 vCPUs (Intel Xeon).", "relaxations with a learned potential, and not DFT (84 atoms): 26 s on one shared H100.", "rev-vdW-DF2 relaxation of a slab, 5 runs (64 to 84 atoms): 22 to 251 s each on 16 vCPUs (AMD EPYC, Intel Xeon).", "rev-vdW-DF2 single point on a slab, with a search for lower electronic states, 3 runs (64 to 84 atoms): 40 to 566 s each on 16 vCPUs (AMD EPYC, Intel Xeon).", "r²SCAN+rVV10 single point on a slab, with a search for lower electronic states, 2 runs (64 to 84 atoms): 60 to 142 s each on 16 vCPUs (AMD EPYC, Intel Xeon).", "optB88-vdW single point on a slab, with a search for lower electronic states, 2 runs (64 to 84 atoms): 61 to 101 s each on 16 vCPUs (Intel Xeon).", "RPBE single point on a slab, with a search for lower electronic states, 2 runs (64 to 84 atoms): 22 to 109 s each on 16 vCPUs (Intel Xeon).", "rev-vdW-DF2 force constants of an adsorbate by finite differences in the DFT code, 4 runs (84 atoms): 304 to 761 s each on 16 vCPUs (AMD EPYC, Intel Xeon)."]}